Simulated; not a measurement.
{"formula": "NaLaSe2", "space_group": "R-3m", "property": "quasiparticle band gap", "method": {"name": "G₀W₀ from r²SCAN, without phonons or spin–orbit coupling, but for the values that name the coupling", "program": "our DFT code", "known_error": "In our tests on 44 semiconductors without heavy atoms, none an oxide, G₀W₀ from r²SCAN missed the measured band gap by 0.15 eV on average, and was more often too wide."}, "notes": ["For the gap with spin–orbit coupling, each band edge is moved as the coupling moves it in r²SCAN.", "Our DFT code gives the quasiparticle levels, and our own scripts extrapolate them in plane waves and k-points and interpolate them onto a denser mesh of k-points.", "Coordinates of k are in the reciprocal axes of the conventional cell."], "structure": {"cell": {"a": 4.351, "c": 20.517}, "sites": [["Na", "3a", 0, 0, 0], ["La", "3b", 0, 0, 0.5], ["Se", "6c", 0, 0, 0.2474]], "relaxed_in": "r²SCAN+rVV10", "starting_structure": "a calculated one from the Materials Project"}, "values": {"band_gap_eV": 3.37, "gap_type": "indirect", "valence_top_at": "Γ", "conduction_bottom_at": "zone-boundary point k = (0, 0.5, 1)", "least_direct_gap_eV": 4.01, "least_direct_gap_at": "zone-boundary point k = (0, 0.5, 1)", "numerical_error_eV": 0.07, "quasiparticle_weight_at_valence_top": 0.77, "quasiparticle_weight_at_conduction_bottom": 0.8, "gap_between_the_same_states_in_r²SCAN_eV": 2.51, "gap_between_the_same_states_with_bare_exchange_eV": 7.1, "band_gap_with_spin_orbit_eV": 3.28, "least_direct_gap_with_spin_orbit_eV": 3.9}, "ground_state": {"method": "r²SCAN+rVV10", "program": "our DFT code", "energy_above_hull_meV_per_atom": 0, "band_gap_eV": 2.44, "magnetic_order": "none"}, "repeats": [{"of": "G₀W₀", "report": ["VASP repeated G₀W₀ from r²SCAN on the ground state's structure, with its own PAW files, on 32 k-points. VASP also repeated the runs that extrapolate the basis, up to a cutoff of 260 eV in the screening, on a coarse mesh. The corrections for finer meshes and higher cutoffs are our DFT code's.", "Band gap by G₀W₀: 3.26 eV with VASP's runs in place of those of our DFT code, against 3.37 from our DFT code alone. The least direct gap is 3.89 eV, against 4.01.", "G₀W₀ was repeated only on a coarser k-mesh and with the smaller bases, with no estimate of the repeat's own error. The corrections for finer meshes and for the largest basis are our DFT code's in both results, and are unchecked."]}, {"of": "G₀W₀ with spin–orbit coupling", "report": ["VASP repeated G₀W₀ from r²SCAN on the ground state's structure, with its own PAW files, on 32 k-points. VASP also repeated the runs that extrapolate the basis, up to a cutoff of 260 eV in the screening, on a coarse mesh. The corrections for finer meshes and higher cutoffs are our DFT code's. So is the effect of spin–orbit coupling.", "Band gap in G₀W₀, with spin–orbit coupling: 3.16 eV with VASP's runs in place of those of our DFT code, against 3.28 from our DFT code alone. The least direct gap is 3.79 eV, against 3.90.", "G₀W₀ was repeated only on a coarser k-mesh and with the smaller bases, with no estimate of the repeat's own error. The corrections for finer meshes and for the largest basis are our DFT code's in both results, and are unchecked."]}], "notes_on_the_results": {"notes": ["G₀W₀ starts from r²SCAN without rVV10, whose gap on this structure is 2.48 eV.", "On 49 k-points, with the screening and the empty bands cut off at 100 eV, G₀W₀'s gap is an unconverged 3.13 eV. Extrapolating the mesh, from 32 and 49 points, changes that by +0.04 eV. Extrapolating the basis, by runs with harder PAW files and cutoffs of up to 400 eV on a coarser mesh, and by a remainder that is fitted to higher cutoffs in small cells, changes it by +0.21 eV. The numerical error is about ±0.07 eV, mostly from the basis."]}, "run_times": {"this_property": ["Our DFT code, G₀W₀@r²SCAN quasiparticle energies with their ground state, 5 runs (4 atoms): from 9 s (4 k-points, 281 bands, 100 eV screening cutoff) to 30 s (4 k-points, 1,093 bands, 260 eV screening cutoff) on 4 vCPUs (Intel Xeon), summing to 91 s.", "Our DFT code, G₀W₀@r²SCAN quasiparticle energies with their ground state (4 atoms, 4 k-points, 2,063 bands, 400 eV screening cutoff): 17 s on 16 vCPUs (AMD EPYC).", "Our DFT code, r²SCAN+rVV10 single point with band energies, 2 runs (4 atoms, 108 k-points): 4 s (bands at 1 k-point) and 5 s (bands at 11 k-points) on 4 vCPUs (Intel Xeon).", "Our DFT code, r²SCAN single point, 2 runs (4 atoms): 5 s (108 k-points) and 7 s (392 k-points) on 4 vCPUs (AMD EPYC).", "Our DFT code, r²SCAN single point with band energies, 2 runs (4 atoms, 108 k-points): 7 s (bands at 30 k-points) and 8 s (bands at 69 k-points) on 4 vCPUs (AMD EPYC).", "Our DFT code, r²SCAN+SOC single point with band energies (4 atoms, 108 k-points, with a search for the band edges over many further k-points): 5 s on 16 vCPUs (AMD EPYC).", "Our DFT code, r²SCAN single point with band energies (4 atoms, 108 k-points, bands at 1 k-point): 4 s on 4 vCPUs (Intel Xeon).", "Together these used 15 vCPU-minutes."]}}